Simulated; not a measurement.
{"formula": "Co2P3O10", "space_group": "C2/c", "property": "Bader charges", "method": {"name": "r²SCAN+U (U = 2.3 eV on Co), with Bader's analysis of the density", "program": "our DFT code", "known_error": "In our tests on over 100 crystals, our DFT code's and VASP's mean charges of an element differed by 0.01 e in the median, and by about 0.3 e at most, in perchlorates, where our DFT code's match a calculation with all the electrons."}, "notes": ["Sites are numbered by element in the order of the structure's list, and are given only where an element's atoms differ by 0.05 e or more.", "A Bader charge is not an oxidation state: in a salt it's usually smaller, and in an alloy it also counts how the atoms share the space.", "Our own script averages the atoms' charges, and gives any maximum of the density on a bond between two like atoms of a non-metal or metalloid to those atoms.", "The remaining notes are on the crystal's structure and ground state.", "In our tests on oxides, the gap in r²SCAN with a U missed measured ones by 0.5 eV on average, and was about as often too wide as too narrow.", "r²SCAN+U can choose the wrong magnetic order, or give one to a crystal that really has none."], "caution": "The crystal's structure or ground state is in some doubt; see the notes after the results.", "structure": {"cell": {"a": 13.455, "b": 7.894, "c": 9.384, "beta": 114.44}, "sites": [["Co", "8f", 0.2634, -0.0451, 0.0111], ["P", "4e", 0, 0.5725, 0.25], ["P", "8f", 0.1856, 0.2322, 0.7511], ["O", "8f", 0.0623, 0.3035, 0.6816], ["O", "8f", 0.0786, 0.472, 0.3846], ["O", "8f", 0.1827, 0.0555, 0.8118], ["O", "8f", 0.2127, 0.2292, 0.6071], ["O", "8f", 0.242, 0.1483, 0.125]], "relaxed_in": "r²SCAN+U (U = 2.3 eV on Co)", "starting_structure": "a calculated one from the Materials Project"}, "values": {"mean_charges_e": {"Co": 1.66, "P": 3.89, "O": -1.5}, "charges_of_unlike_sites_e": {"O1": -1.6, "O2": -1.49, "O3": -1.45, "O4": -1.48, "O5": -1.47}, "mean_basin_volumes_Å3": {"Co": 9.8, "P": 2.9, "O": 16.2}}, "ground_state": {"method": "r²SCAN+U", "program": "our DFT code", "energy_above_hull_meV_per_atom": 53, "magnetic_order": "antiferromagnetic"}, "notes_on_the_results": {"notes": ["The basins leave out 16% of the cell, where the density is under 0.001 electrons per bohr³.", "The remaining notes are on the crystal's structure and ground state.", "The crystal's relaxation moved far from the starting structure.", "Another structure of this formula, one from the Materials Project in space group P2_1/m, lies 26 meV per atom below the crystal."]}, "run_times": {"this_property": ["Our DFT code, r²SCAN+U single point with Bader charges (30 atoms, 84 k-points, spin-polarised): 2.1 min on 16 vCPUs (AMD EPYC)."]}}